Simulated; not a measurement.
{"conductor": "Cu (fcc)", "space_group": "Fm-3m (225)", "shape": "a free-standing (111) film", "atoms_in_the_bare_cut's_repeat": "Cu9", "cover_on_the_upper_face": "N", "nominal_thickness_nm_at_r²SCAN's_lattice": 1.86, "series": ["The (111) films of Cu (fcc), with N on the upper face", "Covers on the 1.86 nm (111) film of Cu (fcc)"], "about": "The ballistic conductance counts the channels that are open along the current, with the atoms at rest. It's the most that this perfect periodic structure could pass, with ideal contacts, and isn't a resistivity: a real line conducts far less once it's longer than a mean free path, and roughness can scatter its surface's states most.", "method": "Plane-wave PAW DFT in VASP, in r²SCAN, PBEsol and RPBE, at 450 eV, with the datasets N and Cu, about 13 Å of vacuum and no dipole correction. The structure is r²SCAN's, and in PBEsol and RPBE it's scaled evenly to that method's own bulk volume, without being relaxed again. The self-consistent run, which gives the work function, has a Gaussian smearing of 0.06 eV, and k-points that span 96 Å or more. In its fixed potential we took the bands and their slopes at 198 k-points in r²SCAN. Our own script then continued each level linearly across its cell of that mesh, found the chemical potential at 300 K, and averaged the number of open channels over the electrons' energies. The bulk's values are calculated likewise, along the same direction. The nominal thickness is that of a layer that holds the conductor's atoms at the bulk's mean volume for an atom. The adsorption energy is over the bare film and half of a molecule of N2, at 0 K and with no zero-point energy, so a negative one binds. 1 fΩ m² is 10⁻¹⁵ Ω m², and one quantum is 77.5 µS.", "structure_found_by": "It's a flat cut through the crystal. It keeps r²SCAN's bulk lattice along its plane, in the shortest repeat. PBEsol relaxed all its atoms, both as cut and from a shaken start with no symmetry. The shaken one ended no lower, to within 5 meV, so r²SCAN then relaxed the other. Longer repeats and other packings weren't searched, so it needn't be the lowest form, and a real film might reconstruct or break up. One N atom in each 2 of those repeats was then set on the upper face at 6 places in turn, and the whole film was shaken and relaxed in PBEsol. Those ended up to 0.08 eV apart, and r²SCAN relaxed the lowest, in any symmetry that it nearly had and that cost it no energy. It did the same for the next that was over 0.02 eV higher, and this is the lower of the two. Other coverages, other orders and starts beneath the face weren't tried. The cover has one atom in every 2 repeats of the bare film, or 9.0 per nm². It's perfectly ordered, so it changes the bands but scatters nothing. Its atoms lie 2.5 Å apart, in rows that are 4.4 Å apart and run at 60° to [10-1] and 30° to [1-21]. r²SCAN's relaxation has 0.1 eV of smearing, and k-points that span 40 Å or more. With those it also tried a start with parallel moments and one with mixed signs. No moment of 0.1 μB stayed that lowers the cell by 3 meV, so the final runs start with no spin.", "tests": "Our sums gave free electrons' exact conductance within 1% in one, two and three dimensions, but they can miscount at a node or a small gap, usually upwards, unless the mesh there is very fine. Several metals' bulk conductances are within about 1% of those that a second code, our DFT code, gave by another method, and CoSi's and CuAl2's within 3%. A finer mesh moved most tested bulks' by at most about 1%. In seven films, of Cu, Ru, Mo, NiAl, MoP, CoSi and NbAs, a cutoff of 600 eV, 5 Å more vacuum, denser k-points or a finer mesh for the bands moved r²SCAN's conductance by at most 1.1%, its excess energy by 0.4% and its work function by 0.03 eV (0.7%). ", "lab_check": "The conductance hasn't been checked against measurements. The work functions missed our check, on 24 clean faces of ten elements, in films of 1.5 nm or more, against Derry, Kern and Worth's recommended values (as arXiv:1902.07811 quotes them). On average r²SCAN's were 0.28 eV (5.9%) off, PBEsol's 0.20 eV (4.2%) and RPBE's 0.41 eV (8.7%), mostly too low, where our mark was 5%. Their changes between faces were 38 to 43% off, against a mark of 35%, though about 89% had the right sign.", "results": {"r²SCAN": {"ballistic_conductance_along": {"[10-1]": {"in_quanta_of_2e2_over_h_per_nm_of_width": 18.9, "per_area_of_the_cross_section_per_fOhm_m2": 0.787, "the_bulk's_per_fOhm_m2": 1.17, "over_the_bulk's": 0.67, "over_the_bare_film's": 0.664, "quanta_with_the_chemical_potential_shifted_by_eV": {"-0.2": 18.7, "-0.1": 18.8, "+0.1": 18.9, "+0.2": 18.5}, "conductivity_over_the_bulk's_if_all_states_had_one_lifetime": 0.477}, "[1-21]": {"in_quanta_of_2e2_over_h_per_nm_of_width": 21.1, "per_area_of_the_cross_section_per_fOhm_m2": 0.88, "the_bulk's_per_fOhm_m2": 1.13, "over_the_bulk's": 0.78, "over_the_bare_film's": 0.799, "quanta_with_the_chemical_potential_shifted_by_eV": {"-0.2": 21.9, "-0.1": 21.7, "+0.1": 20.7, "+0.2": 19.8}, "conductivity_over_the_bulk's_if_all_states_had_one_lifetime": 0.554}}, "density_of_states_at_the_chemical_potential_per_eV_and_atom_of_the_conductor": 0.316, "the_bulk's_density_of_states": 0.282, "mean_of_the_two_faces'_work_functions_eV": 5.75, "adsorption_energy_eV_per_atom": 1.93}, "PBEsol": {"lengths_scaled_by": 0.9966, "ballistic_conductance_along": {"[10-1]": {"in_quanta_of_2e2_over_h_per_nm_of_width": 19.0, "per_area_of_the_cross_section_per_fOhm_m2": 0.796, "the_bulk's_per_fOhm_m2": 1.18, "over_the_bulk's": 0.673, "over_the_bare_film's": 0.666, "quanta_with_the_chemical_potential_shifted_by_eV": {"-0.2": 18.7, "-0.1": 18.8, "+0.1": 19.1, "+0.2": 18.9}, "conductivity_over_the_bulk's_if_all_states_had_one_lifetime": 0.479}, "[1-21]": {"in_quanta_of_2e2_over_h_per_nm_of_width": 21.3, "per_area_of_the_cross_section_per_fOhm_m2": 0.89, "the_bulk's_per_fOhm_m2": 1.14, "over_the_bulk's": 0.783, "over_the_bare_film's": 0.801, "quanta_with_the_chemical_potential_shifted_by_eV": {"-0.2": 21.8, "-0.1": 21.7, "+0.1": 20.9, "+0.2": 20.4}, "conductivity_over_the_bulk's_if_all_states_had_one_lifetime": 0.557}}, "density_of_states_at_the_chemical_potential_per_eV_and_atom_of_the_conductor": 0.331, "the_bulk's_density_of_states": 0.295, "mean_of_the_two_faces'_work_functions_eV": 5.74, "adsorption_energy_eV_per_atom": 1.76}, "RPBE": {"lengths_scaled_by": 1.0272, "ballistic_conductance_along": {"[10-1]": {"in_quanta_of_2e2_over_h_per_nm_of_width": 17.9, "per_area_of_the_cross_section_per_fOhm_m2": 0.725, "the_bulk's_per_fOhm_m2": 1.12, "over_the_bulk's": 0.648, "over_the_bare_film's": 0.642, "quanta_with_the_chemical_potential_shifted_by_eV": {"-0.2": 17.6, "-0.1": 18.1, "+0.1": 18.0, "+0.2": 17.3}, "conductivity_over_the_bulk's_if_all_states_had_one_lifetime": 0.455}, "[1-21]": {"in_quanta_of_2e2_over_h_per_nm_of_width": 20.3, "per_area_of_the_cross_section_per_fOhm_m2": 0.823, "the_bulk's_per_fOhm_m2": 1.07, "over_the_bulk's": 0.767, "over_the_bare_film's": 0.784, "quanta_with_the_chemical_potential_shifted_by_eV": {"-0.2": 21.2, "-0.1": 21.4, "+0.1": 19.9, "+0.2": 18.4}, "conductivity_over_the_bulk's_if_all_states_had_one_lifetime": 0.532}}, "density_of_states_at_the_chemical_potential_per_eV_and_atom_of_the_conductor": 0.354, "the_bulk's_density_of_states": 0.309, "mean_of_the_two_faces'_work_functions_eV": 5.46, "adsorption_energy_eV_per_atom": 2.21}}, "agreement_on_the_conductance_per_area": {"[10-1]": {"range_across_methods_as_percent_of_their_mean": 9, "it_is": "below the bulk's in every method"}, "[1-21]": {"range_across_methods_as_percent_of_their_mean": 8, "it_is": "below the bulk's in every method"}}, "inside_the_film": {"about": "In r²SCAN. The shares of the conductance along [10-1] weigh each state by its projections on the atoms' spheres, which favour d orbitals.", "layers": 9, "spacings_of_the_top_layers_in_the_bulk_and_here_A": [[2.064, 2.109], [2.064, 2.063], [2.064, 2.074]], "the_cover": {"atoms_per_nm2": 9.0, "height_over_the_conductor's_highest_atom_A": 0.98, "bonds_within_1.25_times_its_shortest_A": {"Cu": [1.81, 1.83, 1.83]}, "percent_of_the_conductance": 6.3}, "percent_of_the_conductance_by_layer_from_the_top": [["Cu2", 10.5], ["Cu2", 8.6], ["Cu2", 10.9], ["Cu2", 10.5], ["Cu2", 10.6], ["Cu2", 10.7], ["Cu2", 10.8], ["Cu2", 10.6], ["Cu2", 10.6]]}, "structure_in_r²SCAN": {"repeat_A": [[3.7926, 2.1896, 0.0], [-1.2642, 2.1896, 0.0]], "currents'_directions": {"[10-1]": [1.0, 0.0, 0.0], "[1-21]": [0.0, -1.0, 0.0]}, "atoms_A": [["Cu", 2.527, 1.46, 7.498], ["Cu", 1.263, 0.731, 9.546], ["Cu", -0.003, 0.0, 11.611], ["Cu", 2.525, 1.46, 13.686], ["Cu", 1.262, 0.73, 15.755], ["Cu", -0.003, 0.0, 17.826], ["Cu", 2.523, 1.458, 19.902], ["Cu", 1.265, 0.732, 21.972], ["Cu", 0.031, 0.02, 24.013], ["Cu", 3.789, 3.649, 7.498], ["Cu", 2.527, 2.92, 9.546], ["Cu", 1.263, 2.191, 11.613], ["Cu", 3.788, 3.649, 13.681], ["Cu", 2.527, 2.921, 15.757], ["Cu", 1.262, 2.19, 17.827], ["Cu", 3.789, 3.649, 19.9], ["Cu", 2.528, 2.921, 21.955], ["Cu", 1.174, 2.14, 24.133], ["N", 2.577, 1.49, 25.115]]}, "notes_on_the_results": {"doubts": ["In r²SCAN the cover is unstable to its molecules at this coverage."]}, "run_times": ["r²SCAN relaxation of a bulk crystal, in VASP (1 atoms): 18 s on 16 vCPUs (AMD EPYC).", "r²SCAN bands of a bulk crystal, in VASP (1 atoms): 175 s on 16 vCPUs (AMD EPYC).", "PBEsol relaxation of a bulk crystal, in VASP, 2 runs (1 atoms): 5 to 10 s each on 16 vCPUs (AMD EPYC).", "PBEsol bands of a bulk crystal, in VASP (1 atoms): 83 s on 16 vCPUs (AMD EPYC).", "RPBE relaxation of a bulk crystal, in VASP, 2 runs (1 atoms): 6 to 14 s each on 16 vCPUs (AMD EPYC).", "RPBE bands of a bulk crystal, in VASP (1 atoms): 78 s on 16 vCPUs (AMD EPYC).", "PBEsol relaxation of a film, in VASP, 10 runs (9 to 19 atoms): 70 to 4,187 s each on 16 vCPUs (AMD EPYC, Intel Xeon).", "r²SCAN relaxation of a film, in VASP, 3 runs (9 to 19 atoms): 496 to 2,197 s each on 16 vCPUs (AMD EPYC).", "r²SCAN single point of a film, in VASP, 7 runs (9 to 19 atoms): 190 to 2,291 s each on 16 vCPUs (AMD EPYC, Intel Xeon).", "r²SCAN bands of a film, in VASP, 2 runs (9 to 19 atoms): 557 to 5,206 s each on 16 vCPUs (AMD EPYC).", "r²SCAN single point of a bulk crystal, in VASP (1 atoms): 161 s on 16 vCPUs (AMD EPYC).", "PBEsol bands of a film, in VASP, 2 runs (9 to 19 atoms): 301 to 3,692 s each on 16 vCPUs (AMD EPYC).", "PBEsol single point of a bulk crystal, in VASP (1 atoms): 61 s on 16 vCPUs (AMD EPYC).", "RPBE bands of a film, in VASP, 2 runs (9 to 19 atoms): 341 to 3,261 s each on 16 vCPUs (AMD EPYC).", "RPBE single point of a bulk crystal, in VASP (1 atoms): 91 s on 16 vCPUs (AMD EPYC).", "PBEsol relaxation of a film, in VASP, which ended unfinished (19 atoms): 3,517 s on 16 vCPUs (Intel Xeon).", "r²SCAN relaxation of a molecule, in VASP, 2 runs (2 atoms): 21 to 35 s each on 16 vCPUs (AMD EPYC).", "r²SCAN single point of a molecule, in VASP (2 atoms): 20 s on 16 vCPUs (AMD EPYC).", "PBEsol single point of a film, in VASP (9 atoms): 731 s on 16 vCPUs (AMD EPYC).", "PBEsol relaxation of a molecule, in VASP, 2 runs (2 atoms): 8 to 25 s each on 16 vCPUs (AMD EPYC, Intel Xeon).", "PBEsol single point of a molecule, in VASP (2 atoms): 11 s on 16 vCPUs (AMD EPYC).", "RPBE single point of a film, in VASP (9 atoms): 739 s on 16 vCPUs (AMD EPYC).", "RPBE relaxation of a molecule, in VASP, 2 runs (2 atoms): 7 to 18 s each on 16 vCPUs (AMD EPYC, Intel Xeon).", "RPBE single point of a molecule, in VASP (2 atoms): 19 s on 16 vCPUs (AMD EPYC)."]}